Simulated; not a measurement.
{"formula": "Cu2SiSe3", "space_group": "Cmc2_1", "property": "Seebeck coefficient against doping and temperature", "of": {"carriers": "electrons"}, "method": {"name": "Boltzmann equation at a constant relaxation time, on r²SCAN's bands with spin–orbit coupling", "program": "The DFT code and BoltzTraP2 26.3.1", "known_error": "In our tests on 18 doped crystals with gaps under 1 eV in r²SCAN, it missed 76 measured coefficients by 24 μV/K in the median, and nine in ten by under 100."}, "notes": ["BoltzTraP2 interpolated the bands from 176 k-points that symmetry leaves distinct, and misses further points near the edges by about 2 meV.", "Each mass is that of one parabolic band with as many electrons and the same conductivity or Seebeck coefficient. Those are of the electrons alone, and count the undoped crystal's own among them.", "The values without an axis are for grains of all orientations side by side.", "While one sign of carrier conducts, the coefficient depends on how the relaxation time changes with energy, and not on its length. The second set of values has scattering in proportion to the density of states, which in doped crystals missed measurements by more, nearly always falling short, and sometimes had the wrong sign.", "Doping only moves the Fermi level in the static crystal's bands, which is crude at 10²¹ per cm³. Phonon drag and polarons are left out, and whether the crystal can be so doped or so heated isn't calculated.", "The remaining notes are on the crystal's structure and ground state.", "r²SCAN puts Cu's and Ag's filled d levels too high, so such a compound's gap is typically 0.6 to 1.1 eV too narrow, and can close."], "caution": "Some of these results are doubtful; see the notes after them.", "values": {"net_doping_per_cm3": [1e+18, 1e+19, 1e+20, 1e+21], "seebeck_coefficient_microvolt_per_K": {"300 K": [-274, -144, -115, -38], "600 K": [-496, -318, -191, -74], "900 K": [-539, -425, -252, -105]}, "seebeck_coefficient_with_scattering_by_density_of_states_microvolt_per_K": {"300 K": [-198, -38, 50, 6], "600 K": [-332, -145, 1, 11], "900 K": [-421, -241, -66, 15]}, "seebeck_coefficient_by_axis_microvolt_per_K": {"a": {"300 K": [-276, -149, -119, -34], "600 K": [-502, -324, -193, -67], "900 K": [-540, -424, -249, -95]}, "b": {"300 K": [-278, -152, -120, -37], "600 K": [-506, -328, -196, -69], "900 K": [-527, -427, -252, -97]}, "c": {"300 K": [-272, -138, -108, -41], "600 K": [-488, -310, -188, -82], "900 K": [-546, -424, -254, -116]}}, "conductivity_over_relaxation_time_1e18_per_ohm_m_s": {"300 K": [0.17, 1.4, 7.3, 41], "600 K": [0.089, 0.83, 6.2, 36], "900 K": [0.066, 0.54, 4.7, 31]}, "conductivity_over_relaxation_time_by_axis_1e18_per_ohm_m_s": {"a": {"300 K": [0.13, 1.1, 6.2, 35], "600 K": [0.073, 0.68, 5.2, 31], "900 K": [0.055, 0.45, 4.0, 25]}, "b": {"300 K": [0.12, 0.95, 5.7, 33], "600 K": [0.066, 0.62, 4.8, 29], "900 K": [0.051, 0.41, 3.7, 24]}, "c": {"300 K": [0.25, 2.0, 9.9, 56], "600 K": [0.13, 1.2, 8.4, 50], "900 K": [0.092, 0.76, 6.6, 43]}}, "undoped_seebeck_coefficient_microvolt_per_K": {"600 K": -468, "900 K": -284}, "undoped_seebeck_coefficient_with_scattering_by_density_of_states_microvolt_per_K": {"600 K": -735, "900 K": -483}, "undoped_seebeck_coefficient_by_axis_microvolt_per_K": {"a": {"600 K": -413, "900 K": -289}, "b": {"600 K": -381, "900 K": -221}, "c": {"600 K": -552, "900 K": -319}}, "undoped_conductivity_over_relaxation_time_1e18_per_ohm_m_s": {"600 K": 0.00081, "900 K": 0.031}, "undoped_conductivity_over_relaxation_time_by_axis_1e18_per_ohm_m_s": {"a": {"600 K": 0.00069, "900 K": 0.026}, "b": {"600 K": 0.00063, "900 K": 0.025}, "c": {"600 K": 0.0011, "900 K": 0.042}}, "undoped_carriers_of_each_sign_per_cm3": {"600 K": 6900000000000000.0, "900 K": 4.1e+17}, "fermi_level_above_the_conduction_band_bottom_eV": {"300 K": [-0.01, 0.08, 0.18, 0.36], "600 K": [-0.13, 0.0, 0.14, 0.34], "900 K": [-0.29, -0.12, 0.07, 0.3]}, "conductivity_mass_in_electron_masses": {"300 K": [0.17, 0.21, 0.39, 0.68], "600 K": [0.32, 0.34, 0.46, 0.77], "900 K": [0.51, 0.52, 0.59, 0.92]}, "seebeck_mass_in_electron_masses": {"300 K": [0.18, 0.27, 0.92, 1.3], "600 K": [0.51, 0.59, 0.96, 1.3], "900 K": [0.89, 0.91, 1.1, 1.3]}, "highest_power_factor_over_relaxation_time_1e10_W_per_m_K2_s": {"300 K": 11, "600 K": 28, "900 K": 40}, "doping_at_that_power_factor_per_cm3": {"300 K": 2e+20, "600 K": 3e+20, "900 K": 4e+20}, "seebeck_coefficient_at_that_power_factor_microvolt_per_K": {"300 K": -92, "600 K": -132, "900 K": -159}, "with_a_coefficient_of_at_least_100_microvolt_per_K": {"highest_power_factor_over_relaxation_time_1e10_W_per_m_K2_s": {"300 K": 11}, "doping_at_that_power_factor_per_cm3": {"300 K": 2e+20}, "seebeck_coefficient_at_that_power_factor_microvolt_per_K": {"300 K": -100}}, "gap_of_these_bands_eV": 0.9}, "structure": {"cell": {"a": 11.557, "b": 6.717, "c": 6.399}, "sites": [["Cu", "8b", 0.1627, 0.1639, 0], ["Si", "4a", 0, 0.3303, 0.4717], ["Se", "4a", 0, 0.3391, 0.8485], ["Se", "8b", 0.1639, 0.1739, 0.3731]], "relaxed_in": "r²SCAN", "starting_structure": "a calculated one from the Open Quantum Materials Database"}, "ground_state": {"method": "r²SCAN", "program": "dft", "energy_above_hull_meV_per_atom": 24, "magnetic_order": "none"}, "notes_on_the_results": {"notes": ["The undoped crystal's own electrons and holes change the coefficient by 10 μV/K or more up to 10¹⁸ per cm³ at 900 K, and the second set's often at heavier doping and lower temperature too. Those values hang on the gap, and on giving electrons and holes the same relaxation time. r²SCAN usually makes a gap too narrow. HSE06 gives these bands a gap of 1.68 eV.", "The bands have a gap of 0.90 eV, against a gap of 0.91 eV without spin–orbit coupling.", "Within 0.3 eV of their bottom, the conduction bands have minima at Γ (one valley), at a point near k = (0.99, 0.32, 0.28) (4 valleys, in one spin–orbit branch, 0.14 eV higher) and at a point near k = (0, 0.67, 0.28) (4 valleys, in one spin–orbit branch, 0.16 eV higher). Here k is in the reciprocal axes of the conventional cell. Valleys with a barrier of under 15 meV between them count as one. Where the coupling parts the spins, a valley that is named for a point may lie beside it.", "The undoped values hang on the gap, and the coefficient above all on the assumption that electrons and holes have the same relaxation time. At 600 K they hold only for a perfect crystal, since a real one's defects can outnumber so few carriers. At 300 K the gap is too wide for the sums to give them.", "The highest power factor is sought among the dopings of 10¹⁷ to 10²¹ per cm³ that give the coefficient the carriers' own sign, and leave the Fermi level within 0.5 eV of the gap. At 300 K its coefficient is under 100 μV/K in size, so the carriers' own conduction of heat would leave a poor thermoelectric."]}, "run_times": {"this_property": ["r²SCAN+SOC single point with band energies, 4 runs (12 atoms, 96 k-points): from 23 s (bands at 13 k-points) to 62 s (bands at 105 k-points) on 16 vCPUs (AMD EPYC), summing to 2.8 min.", "BoltzTraP2, band interpolation and Boltzmann transport (12 atoms, 16 bands, 176 irreducible k-points): 9 s on 4 vCPUs (Intel Xeon).", "BoltzTraP2, band interpolation and search for valleys (12 atoms, 16 bands, 176 irreducible k-points): 7 s on 4 vCPUs (Intel Xeon).", "Together these used 46 vCPU-minutes."]}}